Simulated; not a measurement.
{"formula": "LiFePO4", "space_group": "Cmcm", "property": "magnetic ground state among collinear orders", "method": {"name": "r²SCAN+U (U = 2.5 eV on Fe)", "program": "dft", "known_error": "On oxides and halides with a U in our tests, it told rightly whether a magnet has a net moment or is an antiferromagnet in 158 of 184, missed measured ordered moments by 0.3 μB on average, and gave an order to 10 of 11 that really have none. Its competing phases and elements may have used one too. Put on one zero, their energies agreed within 0.13 meV per atom in nine of ten, but about one magnetic run in fifty ended in another state."}, "notes": ["The moments are spins alone, and a site's is that within a sphere whose radius is about 0.4 of its atom's shortest bond.", "The measured crystal that matches it was made under high pressure, and may be only metastable at normal pressure.", "A real form can lie above another if it is made at high pressure or temperature. DFT can also misrank two forms, as r²SCAN puts rutile above anatase, and hcp Co above bcc.", "In our tests on oxides, the gap in r²SCAN with a U missed measured ones by 0.5 eV on average, and was about as often too wide as too narrow."], "caution": "Some of these results are doubtful; see the notes after them.", "structure": {"cell": {"a": 5.588, "b": 8.252, "c": 6.15}, "sites": [["Li", "4c", 0, 0.3358, 0.25], ["Fe", "4a", 0, 0, 0], ["P", "4c", 0, 0.6494, 0.25], ["O", "8f", 0, 0.2458, 0.5449], ["O", "8g", 0.2217, 0.5349, 0.25]], "relaxed_in": "r²SCAN+U (U = 2.5 eV on Fe)", "starting_structure": "a measured one from the Crystallography Open Database"}, "values": {"magnetic_order": "antiferromagnetic", "kind_of_order_is_decided_in_this_method": true, "net_moment_μB_per_formula_unit": 0.0, "site_moments_μB": {"Fe": [3.46, -3.46]}, "list_of_orders": [{"order": "the ground state's order (spins opposed in all of the Fe–Fe pairs at 3.07 Å and none at 4.98 Å)", "energy_meV_per_magnetic_atom": -4.7}, {"order": "spins opposed in all of the Fe–Fe pairs at 3.07 Å and half at 4.98 Å", "energy_meV_per_magnetic_atom": -4.1}, {"order": "spins opposed in none of the Fe–Fe pairs at 3.07 Å and all at 4.98 Å", "energy_meV_per_magnetic_atom": -4.0}, {"order": "spins opposed in half of the Fe–Fe pairs at 3.07 Å and half at 4.98 Å", "energy_meV_per_magnetic_atom": -3.8}, {"order": "parallel spins", "energy_meV_per_magnetic_atom": 0}]}, "measured": ["Measured on LiFePO4 (orthorhombic olivine, Pnma): saturation moment per atom 0.6286 μB (single crystal, in a saturating field, 5 K, pulsed-field magnetization)."], "ground_state": {"method": "r²SCAN+U", "program": "dft", "energy_above_hull_meV_per_atom": 12}, "notes_on_the_results": {"notes": ["By their coarse meshes of k-points, the list's energies can be several meV off.", "The crystal lies 12 meV per atom above another structure of this formula, a measured one (COD 4001845) in space group Pnma.", "Spins are opposed in all of the Fe–Fe pairs at 3.07 Å. The spins form alternating (001) layers, 3.1 Å apart.", "This is the lowest state found from ten collinear starts. The list's distances and energies, per Fe, are from rougher runs with fewer k-points, on the structure relaxed from parallel spins. With the full k-points, and relaxed only where that promised a gain, this state lies 4.7 meV per Fe below parallel spins. Relaxing this order promised next to no gain, so its structure is the one to which the parallel start relaxed. In rougher runs, whose k-points may differ, another magnetic order has nearly the lowest one's energy, and a gap in r²SCAN+U that is about 0.6 eV narrower. The list leaves out further states, from −3.3 up.", "The electrons with a U may settle in several states, and this is the lowest that a search found in this cell."]}}